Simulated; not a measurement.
{"property": "formation energy and charge levels of a defect in a 2D semiconductor or insulator", "host": "monolayer WSe₂ (2H)", "formula": "WSe2", "defect": "an adatom of C", "symbol": "C_ad", "series": ["Adatoms on monolayer WSe₂, with what is put in changing", "Monolayers with C as an adatom, with the host changing", "C_ad in monolayer WSe₂, with the biaxial strain changing"], "method": "Plane-wave PAW DFT in our DFT code, on a free-standing monolayer that repeats only in its plane, with no symmetry and no vibrations. r²SCAN+rVV10 made 125 rough relaxations in a cell of 48 sites at one k-point, from different sites, remade bonds, random moves and net spins, and from the lowest neutral shapes among 120 relaxations in the learned potential PET-MAD and in another. r²SCAN+rVV10 relaxed the lowest few at each charge in the main cell of 108 sites at Γ, and HSE06, which has no dispersion here, relaxed the lowest few of those, and each charge's shape at the next. r²SCAN+rVV10 also tried HSE06's lowest. rev-vdW-DF2 relaxed only r²SCAN+rVV10's lowest, or failing that HSE06's. Each of these three functionals has its own lattice, which is held. Forces were brought under 0.025 eV/Å. The charges from −2 to +2 were tried. The screened hybrid is a single point on HSE06's structure. It is r²SCAN with a share of exact exchange that follows the sheet's calculated screening, from 6% at short range to 100% at long range. Spin–orbit coupling is only in the values that name it, which are single points with any moment along the normal. Each listed charge's lowest state in the main cell was tested by our DFT code's search for lower electronic states. A charged cell is corrected to a lone defect by our own form of the dielectric-slab correction (after Komsa and others, Phys. Rev. X 4, 031044), with r²SCAN+rVV10's static polarisabilities and the far atoms' potentials.", "lab_check_and_known_error": "This kind missed its lab check for levels, sites and ionisation energies, and passed it for the type of doping. The levels were measured by tunnelling in Mo and W dichalcogenides on substrates, while these sheets are free, and are themselves uncertain by 0.1 to 0.35 eV. With spin–orbit shifts added, HSE06's one-electron levels missed 21 measured depths by 0.30 eV on average (14% of the gap, against a mark of 10%), mostly by being shallower, and ordered 87% of clearly different pairs rightly. Its charge transition levels missed 12 by 0.29 eV (15%), the screened hybrid's by 0.27 (14%), and both ordered only 55% rightly. HSE06 had the measured type of doping in 24 of 26 cases, and the site, shape or spin in 10 of 14, some of them measured on thicker crystals, and two hosts' ionisation energies missed by 3% on average. Before doubtful measurements were set aside those were 25 of 29, 10 of 15 and, for three hosts, 6%. No formation energy was checked against a measurement. In r²SCAN+rVV10, and mostly in Mo and W dichalcogenides, a cell about twice as large moved formation energies and levels by 0.02 eV on average (under 1% of the mean energy or gap), though a shallow carrier's can move by 0.2. In that functional VASP repeated 49 formation energies to 0.02 eV on average (0.7% of their mean size), and 99 levels to under 0.01 eV (0.3% of the gap). In 59 cases from across this kind, a search with three times the starts found an HSE06 state that was over 0.1 eV lower (4% of a typical gap) at 10 of 195 charges, by up to 0.85 eV, though at none in a Mo or W dichalcogenide.", "definitions": "A defect counts as named while its guests stay near their sites and no other atom leaves its own by most of a bond. Other defects of the same atoms, such as swaps, weren't searched in full. Charge transition levels are thermodynamic, between the lowest shapes and spins found at each charge, and include the weakly screened energy of charging a sheet in vacuum. Of the band gaps, only the screened hybrid's and G₀W₀'s have that energy too, so a level just beyond another method's edge (a negative depth) can be inside a free sheet's gap. The screened hybrid's depths can be a few tenths of an eV too large, as its gap is mostly wider than G₀W₀'s and lacks spin–orbit coupling. A substrate or a dielectric would narrow the gap, and make donors and acceptors shallower. A carrier spreads over the cell if its mean weight on the outer half of the atoms is over 60% of that on all. A charge that is only such a carrier isn't counted, and a method that doesn't hold a charge has no value for its levels. A defect that is positive at mid-gap acts as a donor, and one that is negative as an acceptor, while a neutral one may still be a deep trap. There two charges are given where a level lies within 0.1 eV, and a neutral defect's spread carrier counts as given up. The screening length is 2π times the in-plane polarisability. One-electron levels are Kohn–Sham eigenvalues above that method's valence band, aligned by the far atoms with no charge correction. They're among the ten bands on either side of the last filled one, less those that spread over the cell. Without spin or spin–orbit coupling each holds two electrons. HSE06's solid reservoirs have r²SCAN+rVV10's cells, which are scaled to its own minimum unless they hold layers, chains or molecules. In a limit that is rich in one of the host's elements, the monolayer sets the other's, and no further compound is considered. A method in which the monolayer is unstable against its elements has no such limits. Heights count from the bent sheet, and nearest atoms are in Å from the defect's middle, with z along the normal. Moments are Hirshfeld's. A small v is a vacancy.", "notes": ["In HSE06 and r²SCAN+rVV10 neutral C_ad is metastable, since the same atoms are lower as another defect, which is described at the end. No barrier between them was calculated, and no other neutral value is of that form.", "In r²SCAN+rVV10 the level to the charge -2 lies well inside the conduction band, and isn't listed."], "host_values": {"lattice_constants_Å": {"HSE06": [3.287], "r²SCAN+rVV10": [3.299], "rev-vdW-DF2": [3.304]}, "bonds_in_HSE06_Å": {"W–Se": [2.52]}, "band_gap_eV": {"HSE06": 2.08, "screened hybrid": 2.58, "r²SCAN+rVV10": 1.7, "rev-vdW-DF2": 1.6, "r²SCAN+rVV10 with spin–orbit coupling": 1.41, "G₀W₀ from r²SCAN, on HSE06's structure": 2.35}, "valence_band_from_the_vacuum_eV": {"HSE06": -5.47, "screened hybrid": -5.77, "r²SCAN+rVV10": -5.34, "rev-vdW-DF2": -5.31, "r²SCAN+rVV10 with spin–orbit coupling": -5.09}, "static_screening_length_in_r²SCAN+rVV10_Å": 44.1, "formation_energy_eV_per_formula_unit": {"HSE06": -1.94, "r²SCAN+rVV10": -1.62, "rev-vdW-DF2": -1.48}}, "formation_energy_when_neutral_eV": {"caution": "Some of these results are doubtful; see the notes after them.", "from graphite": {"HSE06": 6.17, "r²SCAN+rVV10": 6.14, "rev-vdW-DF2": 5.96}, "notes_on_the_results": {"caution": ["At the charge 0 the same atoms were 2.9 eV lower as another defect, in HSE06, which isn't counted."]}}, "energy_released_as_the_free_neutral_atom_joins_the_sheet_eV": {"HSE06": 1.52, "r²SCAN+rVV10": 1.57, "rev-vdW-DF2": 1.85}, "charge_with_the_Fermi_level_at_mid_gap": {"HSE06": "0", "screened hybrid": "0", "r²SCAN+rVV10": "0", "rev-vdW-DF2": "0"}, "charges_stable_within_the_gap": {"HSE06": [1, 0], "screened hybrid": [2, 1, 0, -1]}, "charge_transition_levels": [{"transition": "(+2/+1)", "caution": "Some of these results are doubtful; see the notes after them.", "from_the_vacuum_eV": {"HSE06": -5.58, "screened hybrid": -5.59, "r²SCAN+rVV10": -5.57, "rev-vdW-DF2": -5.57, "r²SCAN+rVV10 with spin–orbit coupling": -5.55}, "above_the_valence_band_eV": {"HSE06": -0.1, "screened hybrid": 0.18, "r²SCAN+rVV10": -0.23, "rev-vdW-DF2": -0.26, "r²SCAN+rVV10 with spin–orbit coupling": -0.46}, "below_the_conduction_band_eV": {"HSE06": 2.18, "screened hybrid": 2.4, "r²SCAN+rVV10": 1.93, "rev-vdW-DF2": 1.86, "r²SCAN+rVV10 with spin–orbit coupling": 1.88}, "notes_on_the_results": {"caution": ["At the charge +2 the same atoms were 1.1 eV lower as another defect, in r²SCAN+rVV10's rough search, which isn't counted. At the charge +1 the same atoms were 0.3 eV lower as another defect, in r²SCAN+rVV10, which isn't counted."]}}, {"transition": "(+1/0)", "caution": "Some of these results are doubtful; see the notes after them.", "from_the_vacuum_eV": {"HSE06": -4.68, "screened hybrid": -4.72, "r²SCAN+rVV10": -4.71, "rev-vdW-DF2": -4.69, "r²SCAN+rVV10 with spin–orbit coupling": -4.7}, "above_the_valence_band_eV": {"HSE06": 0.79, "screened hybrid": 1.05, "r²SCAN+rVV10": 0.63, "rev-vdW-DF2": 0.62, "r²SCAN+rVV10 with spin–orbit coupling": 0.39}, "below_the_conduction_band_eV": {"HSE06": 1.28, "screened hybrid": 1.53, "r²SCAN+rVV10": 1.07, "rev-vdW-DF2": 0.98, "r²SCAN+rVV10 with spin–orbit coupling": 1.02}, "notes_on_the_results": {"caution": ["At the charge +1 the same atoms were 0.3 eV lower as another defect, in r²SCAN+rVV10, which isn't counted. At the charge 0 the same atoms were 2.9 eV lower as another defect, in HSE06, which isn't counted."]}}, {"transition": "(0/-1)", "caution": "Some of these results are doubtful; see the notes after them.", "from_the_vacuum_eV": {"HSE06": -3.37, "screened hybrid": -3.45, "r²SCAN+rVV10": -3.54, "rev-vdW-DF2": -3.78, "r²SCAN+rVV10 with spin–orbit coupling": -3.56}, "above_the_valence_band_eV": {"HSE06": 2.11, "screened hybrid": 2.31, "r²SCAN+rVV10": 1.8, "rev-vdW-DF2": 1.54, "r²SCAN+rVV10 with spin–orbit coupling": 1.53}, "below_the_conduction_band_eV": {"HSE06": -0.03, "screened hybrid": 0.26, "r²SCAN+rVV10": -0.1, "rev-vdW-DF2": 0.06, "r²SCAN+rVV10 with spin–orbit coupling": -0.11}, "notes_on_the_results": {"caution": ["At the charge 0 the same atoms were 2.9 eV lower as another defect, in HSE06, which isn't counted. At the charge -1 the same atoms were 0.3 eV lower as another defect, in HSE06, which isn't counted."]}}], "agreement_of_the_methods": "HSE06, r²SCAN+rVV10 and rev-vdW-DF2 agree on the sign of the formation energy from the elements, and span 0.21 eV, or 3% of the largest. HSE06, screened hybrid, r²SCAN+rVV10 and rev-vdW-DF2 agree on its charge at mid-gap. From the vacuum, the 4 functionals' (+2/+1) levels span 0.02 eV, or 1% of HSE06's gap. From the vacuum, the 4 functionals' (+1/0) levels span 0.04 eV, or 2% of HSE06's gap. From the vacuum, the 4 functionals' (0/-1) levels span 0.41 eV, or 20% of HSE06's gap.", "states": [{"charge": 2, "method": "HSE06", "net_spin_μB": 0, "structure": "One C lies 0.21 Å beyond the sheet's outer plane of atoms, in line with a site of W along the normal, with 3 Se at 1.95 Å and 1 W at 2.04 Å.", "Bader_charges_e": ["C -0.89"], "one_electron_levels_in_the_gap_eV": {"HSE06": ["1.32 (×2): empty, 61% on W, 35% on Se", "1.94 (×2): empty, 54% on W, 44% on Se"], "r²SCAN+rVV10 with spin–orbit coupling": ["0.71 (×4): empty", "1.24 (×2): empty", "1.28 (×2): empty", "1.35 (×2): empty"]}, "charge_correction_eV": 2.98, "nearest_atoms": ["C 0.00 0.00 1.87", "Se 0.00 1.95 1.80", "Se 1.69 -0.98 1.80", "Se -1.69 -0.98 1.80", "W 0.00 0.00 -0.17", "W -1.66 2.80 0.00", "W 1.60 -2.84 0.00", "W 3.26 0.03 0.00", "W 1.66 2.80 0.00", "W -3.26 0.03 0.00", "W -1.60 -2.84 0.00", "Se 3.31 1.91 1.68", "Se -3.31 1.91 1.68", "Se 0.00 -3.83 1.68"]}, {"charge": 1, "method": "HSE06", "net_spin_μB": 1, "structure": "One C lies 0.04 Å beyond the sheet's outer plane of atoms, in line with a site of W along the normal, with 3 Se at 1.92 (×2) and 1.97 Å and 1 W at 2.04 Å. Of the host's atoms, these have drawn apart: Se–W from 2.52 to 2.98 Å.", "largest_moments_μB": ["W 0.65", "Se 0.06"], "Bader_charges_e": ["C -0.91"], "one_electron_levels_in_the_gap_eV": {"HSE06": ["0.50: up, filled, 62% on W, 35% on Se", "1.48: up, empty, 61% on W, 35% on Se", "2.07 (×2): up, empty, 54% on W, 44% on Se", "1.64: down, empty, 61% on W, 35% on Se", "1.78: down, empty, 62% on W, 36% on Se"], "r²SCAN+rVV10 with spin–orbit coupling": ["0.43: filled", "0.87: empty", "1.02: empty", "1.09: empty", "1.35: empty"]}, "charge_correction_eV": 0.75, "nearest_atoms": ["C 0.00 0.00 1.66", "Se 1.62 -1.01 1.87", "Se -0.08 1.92 1.83", "Se -1.71 -0.97 1.70", "W -0.09 -0.03 -0.37", "W 3.16 -0.03 -0.02", "W 1.55 2.79 -0.02", "W 1.53 -2.84 -0.02", "W -1.72 2.78 -0.03", "Se 3.20 1.87 1.64", "W -1.69 -2.87 -0.05", "W -3.35 0.01 -0.05", "Se -0.08 -3.83 1.64", "Se -3.38 1.88 1.64"]}, {"charge": 0, "method": "HSE06", "net_spin_μB": 2, "structure": "One C lies 1.59 Å from the sheet's middle plane, in line with a site of W along the normal, with 3 Se at 1.93 Å and 1 W at 2.06 Å. Of the host's atoms, these have drawn apart: Se–W from 2.52 to 3.01 Å (×2) and Se–W from 2.52 to 3.02 Å.", "largest_moments_μB": ["W 1.22", "Se 0.06", "Se 0.06", "Se 0.06"], "Bader_charges_e": ["C -0.90"], "one_electron_levels_in_the_gap_eV": {"HSE06": ["0.77 (×2): up, filled, 63% on W, 35% on Se", "2.03 (×2): down, empty, 60% on W, 38% on Se"], "r²SCAN+rVV10 with spin–orbit coupling": ["0.62 (×2): filled", "1.30: empty", "1.38: empty"]}, "nearest_atoms": ["C 0.00 0.00 1.52", "Se 0.00 1.92 1.78", "Se 1.66 -0.96 1.78", "Se -1.66 -0.96 1.78", "W 0.00 0.00 -0.54", "W 3.26 0.00 -0.06", "W -3.26 0.00 -0.06", "W -1.63 2.83 -0.06", "W 1.63 -2.83 -0.06", "W 1.63 2.83 -0.06", "W -1.63 -2.83 -0.06", "Se 3.28 1.89 1.61", "Se -3.28 1.89 1.61", "Se 0.00 -3.78 1.61"], "next_states_found": [{"higher_by_eV": {"HSE06": 0.28}, "net_spin_μB": 0, "structure": "One C lies 0.07 Å beyond the sheet's outer plane of atoms, in line with a site of W along the normal, with 3 Se at 1.89 and 1.97 (×2) Å and 1 W at 2.05 Å. Of the host's atoms, these have drawn apart: Se–W from 2.52 to 3.10 Å."}, {"higher_by_eV": {"HSE06": 0.49}, "net_spin_μB": 2, "structure": "One C lies 0.10 Å beyond the sheet's outer plane of atoms, bridging two atoms, with 1 Se at 1.79 Å and 1 W at 2.00 Å. Of the host's atoms, these have drawn apart: Se–W from 2.52 to 3.44 Å."}]}, {"charge": -1, "method": "HSE06", "net_spin_μB": 1, "structure": "One C lies 1.63 Å from the sheet's middle plane, in line with a site of W along the normal, with 3 Se at 1.92 and 1.94 (×2) Å and 1 W at 2.08 Å. Of the host's atoms, these have drawn apart: Se–W from 2.52 to 3.01 Å, Se–W from 2.52 to 3.02 Å and Se–W from 2.52 to 3.08 Å.", "largest_moments_μB": ["W 0.69"], "Bader_charges_e": ["C -0.90"], "one_electron_levels_in_the_gap_eV": {"HSE06": ["1.04: up, filled, 62% on W, 37% on Se", "1.11: up, filled, 60% on W, 37% on Se", "1.28: down, filled, 61% on W, 38% on Se", "2.02: down, empty, 67% on W, 31% on Se"], "r²SCAN+rVV10 with spin–orbit coupling": ["0.69: filled", "0.83: filled", "0.91: filled", "1.36: empty"]}, "charge_correction_eV": 0.76, "nearest_atoms": ["C 0.00 0.00 1.57", "Se 0.00 1.87 1.97", "Se 1.63 -1.03 1.78", "Se -1.63 -1.03 1.78", "W 0.00 0.05 -0.51", "W 1.49 2.65 -0.06", "W -1.50 2.66 -0.06", "W 3.23 -0.10 -0.06", "W -3.23 -0.10 -0.06", "W -1.62 -2.91 -0.05", "W 1.62 -2.91 -0.05", "Se 3.24 1.81 1.60", "Se -3.24 1.81 1.60", "Se 0.00 -3.87 1.62"], "next_states_found": [{"higher_by_eV": {"HSE06": 0.21}, "net_spin_μB": 1, "structure": "One C lies 0.33 Å beyond the sheet's outer plane of atoms, bridging two atoms, with 3 Se at 1.88, 2.16 and 2.18 Å and 1 W at 2.17 Å. Of the host's atoms, these have drawn apart: Se–W from 2.52 to 3.28 Å."}]}], "lowest_neutral_shapes_of_the_search": [{"method": "r²SCAN+rVV10, roughly, in the small cell", "above_the_lowest_eV": 0.0, "net_spin_μB": 2, "structure": "One C lies 1.61 Å from the sheet's middle plane, in line with a site of W along the normal, with 3 Se at 1.95 Å and 1 W at 2.07 Å. Of the host's atoms, these have drawn apart: Se–W from 2.53 to 3.01 Å, Se–W from 2.53 to 3.02 Å and Se–W from 2.53 to 3.03 Å."}, {"method": "r²SCAN+rVV10, roughly, in the small cell", "above_the_lowest_eV": 0.1, "net_spin_μB": 0, "structure": "One C lies 0.08 Å beyond the sheet's outer plane of atoms, in line with a site of W along the normal, with 3 Se at 1.89 and 1.99 (×2) Å and 1 W at 2.05 Å. Of the host's atoms, these have drawn apart: Se–W from 2.53 to 3.14 Å."}, {"method": "r²SCAN+rVV10, roughly, in the small cell", "above_the_lowest_eV": 0.12, "net_spin_μB": 0, "structure": "One C lies 0.30 Å beyond the sheet's outer plane of atoms, bridging two atoms, with 3 Se at 1.88 and 2.20 (×2) Å and 1 W at 2.15 Å. Of the host's atoms, these have drawn apart: Se–W from 2.53 to 3.31 Å."}, {"method": "r²SCAN+rVV10, roughly, in the small cell", "above_the_lowest_eV": 0.24, "net_spin_μB": 2, "structure": "One C lies 0.09 Å beyond the sheet's outer plane of atoms, bridging two atoms, with 1 Se at 1.79 Å and 1 W at 2.00 Å. Of the host's atoms, these have drawn apart: Se–W from 2.53 to 3.44 Å."}], "the_same_neutral_atoms_as_another_defect": {"lower_by_eV": {"HSE06": 2.9, "r²SCAN+rVV10": 3.01}, "method": "HSE06", "net_spin_μB": 0, "structure": "One Se lies 1.01 Å outwards and 0.61 Å sideways from a site of Se, with 1 C at 1.83 Å and 1 W at 2.78 Å. From it, that site's other neighbours are 2 W at 3.54 Å. One C lies 0.61 Å inwards and 0.22 Å sideways from a site of Se, with 1 Se at 1.83 Å and 3 W at 2.08 (×2) and 2.19 Å."}, "run_times": ["r²SCAN+rVV10 single point in our DFT code (48 atoms): 18 s on 4 vCPUs (AMD EPYC).", "r²SCAN+rVV10 rough relaxations of the search, up to eight in turn, in our DFT code, 20 runs (49 atoms): 85 to 3,929 s each on 4 vCPUs (AMD EPYC, Intel Xeon).", "relaxations with a learned potential, and not DFT (49 atoms): 11 s on one shared H100.", "relaxations with the learned potential PET-MAD, and not DFT (49 atoms): 86 s on 16 vCPUs (Intel Xeon).", "r²SCAN+rVV10 single point in our DFT code, 6 runs (108 to 109 atoms): 36 to 135 s each on 16 vCPUs (AMD EPYC).", "r²SCAN+rVV10 relaxation in our DFT code, 16 runs (109 atoms): 55 to 408 s each on 16 vCPUs (AMD EPYC, Intel Xeon).", "HSE06 single point in our DFT code (108 atoms): 14 s on one H200.", "HSE06 relaxation in our DFT code, 2 runs (109 atoms): 15 to 23 s each on one H100.", "HSE06 relaxation in our DFT code, 12 runs (109 atoms): 12 to 28 s each on one H200.", "r²SCAN+rVV10 search for a lower electronic state in our DFT code, 7 runs (109 atoms): 300 to 634 s each on 16 vCPUs (AMD EPYC, Intel Xeon).", "HSE06 search for a lower electronic state in our DFT code, 4 runs (109 atoms): 37 to 53 s each on one H200.", "HSE06 search for a lower electronic state in our DFT code, 2 runs (109 atoms): 53 to 96 s each on one H100.", "screened hybrid single point in our DFT code (108 atoms): 24 s on one H100.", "screened hybrid single point with a search for a lower electronic state in our DFT code, 4 runs (109 atoms): 42 to 119 s each on one H200.", "rev-vdW-DF2 single point in our DFT code (108 atoms): 27 s on 16 vCPUs (AMD EPYC).", "rev-vdW-DF2 relaxation with a search for a lower electronic state in our DFT code, 4 runs (109 atoms): 54 to 319 s each on 16 vCPUs (AMD EPYC).", "r²SCAN+rVV10 spin–orbit single point in our DFT code (108 atoms): 14 s on one H100.", "r²SCAN+rVV10 spin–orbit single point with a search for a lower electronic state in our DFT code, 4 runs (109 atoms): 18 to 49 s each on one H200."]}